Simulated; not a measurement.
{"formula": "KBeInCl4", "space_group": "P2_1/m", "property": "Bader charges", "method": {"name": "r²SCAN+rVV10, with Bader's analysis of the density", "program": "our DFT code", "known_error": "In our tests on over 100 crystals, our DFT code's and VASP's mean charges of an element differed by 0.01 e in the median, and by about 0.3 e at most, in perchlorates, where our DFT code's match a calculation with all the electrons."}, "notes": ["A Bader charge is not an oxidation state: in a salt it's usually smaller, and in an alloy it also counts how the atoms share the space.", "Our own script averages the atoms' charges, and gives any maximum of the density on a bond between two like atoms of a non-metal or metalloid to those atoms.", "The remaining notes are on the crystal's structure and ground state.", "The gap of a halide in r²SCAN+rVV10 is typically 25 to 35% too narrow, by our tests."], "values": {"mean_charges_e": {"K": 0.86, "Be": 1.72, "In": 0.83, "Cl": -0.85}, "mean_basin_volumes_Å3": {"K": 20.3, "Be": 1.8, "In": 30.6, "Cl": 31.3}}, "structure": {"cell": {"a": 6.345, "b": 6.669, "c": 8.917, "beta": 109.44}, "sites": [["K", "2e", 0.2049, 0.25, 0.0261], ["Be", "2e", 0.8241, 0.25, 0.2251], ["In", "2e", 0.315, 0.25, 0.5831], ["Cl", "2e", 0.5978, 0.25, 0.3383], ["Cl", "2e", 0.677, 0.25, 0.9839], ["Cl", "4f", -0.0257, 0.5064, 0.712]], "relaxed_in": "r²SCAN+rVV10", "starting_structure": "a calculated one from the Alexandria database"}, "ground_state": {"method": "r²SCAN+rVV10", "program": "our DFT code", "energy_above_hull_meV_per_atom": 0, "magnetic_order": "none"}, "run_times": {"this_property": ["Our DFT code, r²SCAN+rVV10 single point with Bader charges (14 atoms, 120 k-points): 9 s on 16 vCPUs (AMD EPYC)."]}}